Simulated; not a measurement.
{"molecule": "Hf(NiPr2)(OMe)3", "what": "How (diisopropylamido)trimethoxohafnium ionises, takes up an electron and breaks into ions, in the gas", "formula": "C9H23HfNO3", "ligands": {"NiPr2": "diisopropylamido", "OMe": "methoxo"}, "about": "Each species is calculated as one molecule in vacuum, in its lowest form found. Molecules are chosen to fill series, and some have never been made.", "series": ["The ions of Hf(OMe)3X, in the gas", "Ions by the loss of X from Hf(OMe)3X, in the gas", "Ions by the loss of OMe from Hf(OMe)3X, in the gas"], "method": {"program": "PySCF 2.15.1, with density fitting. Our own code converges most of its orbitals, by direct minimisation, moves the atoms, and does some of its sums in a faster order.", "structures": "Relaxed in ωB97X-D3(BJ) and def2-TZVP (def2-SVP on C and H past 12 atoms), with core potentials beyond Kr, and with diffuse s and p functions for an anion. Differences of its forces gave the harmonic vibrations. Hirshfeld's charges and spins rest on spherical, spin-restricted Hartree–Fock atoms in their ground configurations, with fractional fillings.", "search": "A neutral's shapes, conformers and spins were searched with the learned potential OrbMol-v2, and then with DFT. Each ion was relaxed in its likely spins, first in def2-SVP, from the neutral's structure, from forms that the potential proposed and, with up to 8 atoms, from stretched and bent ones. NiPr2⁺ also started with a hydrogen moved on to the radical's N, O or S. An ion is given in the lowest form that any start reached, even if its bonds changed. Other isomers weren't searched for, and may lie lower.", "energies": "Differences of single points on those structures, with all electrons and scalar relativity (X2C), in x2c-TZVPPall with diffuse s, p and d functions (on H, x2c-TZVPall with a diffuse s). Each electronic state is the lowest found in ωB97X-D3(BJ), and the other methods start from it. Open shells are unrestricted, and so is a singlet where that was found to lower it. The main method is ωB97M-V, whose VV10 term is added after convergence, and B2GP-PLYP is a double hybrid. Each species has the spin that is lowest in ωB97M-V, unless all three other functionals put another lower. PBE0, and r²SCAN more so, tend to spread a hole or an extra electron too widely, which makes such ions too stable. An anion counts only if it holds its electron, in ωB97M-V and at its own structure, since the energy of one that doesn't depends on the basis.", "shared_terms": "Every method's value includes the same spin–orbit shift, from two-component X2C with Boettger's screening, in a split-valence basis, with 30% exact and 70% non-collinear Slater exchange, whose spin part is scaled where a transition metal's spin would otherwise change. In tests that scaling itself lowered a state by up to 0.14 eV (2% of an ionisation energy), and which states had it isn't recorded. The shift can also miss much of a degenerate level's lowering, which matters most in small radicals of heavy metals. Adiabatic values and thresholds are for 0 K, with the same unscaled zero-point energies. Vertical ones have none. An affinity is positive where the anion lies below the neutral.", "neutrals_whose_search_was_refined_in_PBE0-D3(BJ)_in_dft": ["Hf(NiPr2)(OMe)3", "Hf(OMe)3", "NiPr2", "OCH3"]}, "checks_against_measurements": ["On 24 measured vertical ionisation energies of transition metals' compounds (d⁰ and d¹⁰ halides and oxides, metallocenes and two carbonyls), ωB97M-V is off by a mean of 0.22 eV (2.3%), which passes the limit of 5% that was set beforehand, as do its trends. It had no case like this one, so this counts as unchecked.", "On 23 measured adiabatic ionisation energies of transition metals' compounds (small oxides, carbonyls, Cp compounds and three monofluorides), ωB97M-V is off by a mean of 0.22 eV (2.9%), which passes the limit of 5% that was set beforehand, as do its trends. It had no case like this one, so this counts as unchecked.", "On 36 measured adiabatic electron affinities of transition metals' compounds (mostly oxides and carbonyls, with only two halides), ωB97M-V is off by a mean of 0.20 eV (9.8%), which passes the limit of 12% that was set beforehand, as do its trends. It had no case like this one, so this counts as unchecked.", "On 14 measured vertical detachment energies (two thirds of them of metal halides' closed-shell anions), ωB97M-V is off by a mean of 0.13 eV (2.7%), but that is too few to judge. It gave no value for 1 more. Its mean signed error is -2.0%, and its largest is 0.22 eV. Its differences between related molecules are 17% off, and 5 of the 5 that are clearly not zero have the right sign. The other methods' mean errors are PBE0-D3(BJ) 11.1% on 14, r²SCAN-D4 15.0% on 14, B2GP-PLYP-D3(BJ) 5.4% on 14, CCSD(T) 1.2% on 14.", "On 16 measured thresholds of dissociative ionisation (of halomethanes, three hydrides and three carbonyls), ωB97M-V is off by a mean of 0.25 eV (2.1%), which passes the limit of 3% that was set beforehand, as do its trends. It had no case like this one, so this counts as unchecked.", "Vertical affinities and the other thresholds have no check of their own."], "check_of_the_search": "120 of these molecules, of up to 25 atoms, were drawn at random and calculated again from other starts, with twice the search. Of 63 main-group ones, 59 kept their ionisation energies and adiabatic affinity within 0.05 eV (about 0.5% of an ionisation energy), and in 1 a value changed by over 0.2 eV or only one search found the ion. Of 57 with a transition metal, 54 kept their ionisation energies and adiabatic affinity within 0.05 eV (about 0.5% of an ionisation energy), and in none a value changed by over 0.2 eV or only one search found the ion.", "check_in_a_second_code": "Psi4 1.11 repeated ωB97M-V's single points for 56 small molecules drawn at random, from its own first guess and with no search for the electronic state. Of 99 adiabatic ionisation energies and affinities, 88 agree within 0.02 eV (about 0.2% of an ionisation energy, or 1% of an affinity), and 9 differ by over 0.1 eV. In 8 of those Psi4's total energies are the higher, as they would be if it stopped in a higher state. The median difference is 0.3 meV. ", "ionisation": {"vertical_ionisation_energy": {"eV": {"ωB97M-V": 7.41, "PBE0-D3(BJ)": 7.21, "r²SCAN-D4": 7.07, "B2GP-PLYP-D3(BJ)": 7.38}, "agreement": "They agree on its sign, and span 0.34 eV (5% of ωB97M-V's).", "of_which_eV": {"spin–orbit": 0.0}}, "adiabatic_ionisation_energy": {"eV": {"ωB97M-V": 6.89, "PBE0-D3(BJ)": 6.72, "r²SCAN-D4": 6.63, "B2GP-PLYP-D3(BJ)": 6.84}, "agreement": "They agree on its sign, and span 0.26 eV (4% of ωB97M-V's).", "of_which_eV": {"zero-point": 0.03, "spin–orbit": 0.0}}, "the_ion's_relaxation_from_the_neutral's_structure_in_ωB97M-V_eV": -0.56, "the_orbital_that_is_emptied_in_ωB97M-V": {"percent_on": {"N 2p": 69, "C 2p": 11, "Hf 5d": 6, "H 1s": 6}, "rms_radius_Å": 1.7, "without_that_electron_it_is_a": "doublet"}}, "attachment": {"adiabatic_electron_affinity": {"eV": {"ωB97M-V": -0.74, "PBE0-D3(BJ)": -0.61, "r²SCAN-D4": -0.51, "B2GP-PLYP-D3(BJ)": -0.72}, "agreement": "They agree on its sign, and span 0.23 eV (31% of ωB97M-V's).", "of_which_eV": {"zero-point": 0.06, "spin–orbit": -0.04}}, "anion's_vertical_detachment_energy": {"eV": {"ωB97M-V": 0.37, "PBE0-D3(BJ)": 0.48, "r²SCAN-D4": 0.54, "B2GP-PLYP-D3(BJ)": 0.38}, "agreement": "They agree on its sign, and span 0.17 eV (46% of ωB97M-V's).", "of_which_eV": {"spin–orbit": 0.0}}, "the_extra_electron's_orbital_in_the_relaxed_anion_in_ωB97M-V": {"percent_on": {"Hf 5d": 36, "Hf 6s": 27, "beyond the free atoms' filled and partly filled shells": 22}, "rms_radius_Å": 2.6, "without_that_electron_it_is_a": "singlet"}, "notes": ["At the neutral's structure, Hf(NiPr2)(OMe)3⁻ isn't bound in these calculations, so no vertical affinity is given.", "In ωB97M-V the anion lies above the neutral and a free electron, so it's at best metastable."]}, "breaking": {"a_threshold_is": "The least energy that an electron has to bring, for two parts at rest in their lowest forms. An ion can appear later than that, since no barrier or rate of breaking is calculated, and attachment happens only at the molecule's resonances, which aren't calculated either. A negative threshold means that the step gives out energy. To break a bond into neutrals or an ion pair, an electron usually has to excite the molecule first, which can take several eV more than the energy given. Only the breaks that are listed were calculated, and another, such as one within a ligand or the loss of H2 or HX, may need less.", "breaks": [{"parts": [{"species": "Hf(OMe)3", "name": "trimethoxohafnium", "spins": {"Hf(OMe)3": "doublet", "Hf(OMe)3⁺": "singlet", "Hf(OMe)3⁻": "singlet"}, "in_ωB97M-V_eV": {"adiabatic ionisation energy": 5.93, "adiabatic electron affinity": 0.34}}, {"species": "NiPr2", "name": "diisopropylaminyl radical", "spins": {"NiPr2": "doublet", "NiPr2⁺": "singlet", "NiPr2⁻": "singlet"}, "in_ωB97M-V_eV": {"adiabatic ionisation energy, to NiPr2⁺ (rearranged)": 4.59, "adiabatic electron affinity": 0.74}, "notes": ["NiPr2⁺ has 1 stretched or broken C–H bond (1.97 Å) and 1 new N–H contact at a bonding distance (1.02 Å).", "In the search's def2-SVP, the lowest form with the neutral's bonds is a triplet 3.8 eV higher, which may not be a minimum."]}], "thresholds": [{"bond dissociation energy at 0 K": "Hf(NiPr2)(OMe)3 → Hf(OMe)3 + NiPr2", "eV": {"ωB97M-V": 4.03, "PBE0-D3(BJ)": 3.81, "r²SCAN-D4": 3.7, "B2GP-PLYP-D3(BJ)": 4.08}, "agreement": "They agree on its sign, and span 0.38 eV (9% of ωB97M-V's).", "of_which_eV": {"zero-point": -0.08, "spin–orbit": 0.07}}, {"dissociative ionisation": "e⁻ + Hf(NiPr2)(OMe)3 → Hf(OMe)3⁺ + NiPr2 + 2 e⁻", "eV": {"ωB97M-V": 9.96, "PBE0-D3(BJ)": 9.78, "r²SCAN-D4": 9.69, "B2GP-PLYP-D3(BJ)": 9.98}, "agreement": "They agree on its sign, and span 0.29 eV (3% of ωB97M-V's).", "of_which_eV": {"zero-point": -0.03, "spin–orbit": 0.02}, "dissociation_energy_of_Hf(NiPr2)(OMe)3⁺_into_these_in_ωB97M-V_eV": 3.07}, {"dissociative ionisation": "e⁻ + Hf(NiPr2)(OMe)3 → Hf(OMe)3 + NiPr2⁺ (rearranged) + 2 e⁻", "eV": {"ωB97M-V": 8.62, "PBE0-D3(BJ)": 8.45, "r²SCAN-D4": 8.44, "B2GP-PLYP-D3(BJ)": 8.67}, "agreement": "They agree on its sign, and span 0.23 eV (3% of ωB97M-V's).", "of_which_eV": {"zero-point": 0.0, "spin–orbit": 0.07}, "dissociation_energy_of_Hf(NiPr2)(OMe)3⁺_into_these_in_ωB97M-V_eV": 1.73}, {"dissociative attachment": "e⁻ + Hf(NiPr2)(OMe)3 → Hf(OMe)3⁻ + NiPr2", "eV": {"ωB97M-V": 3.69, "PBE0-D3(BJ)": 3.52, "r²SCAN-D4": 3.48, "B2GP-PLYP-D3(BJ)": 3.72}, "agreement": "They agree on its sign, and span 0.24 eV (7% of ωB97M-V's).", "of_which_eV": {"zero-point": -0.15, "spin–orbit": 0.07}, "dissociation_energy_of_Hf(NiPr2)(OMe)3⁻_into_these_in_ωB97M-V_eV": 2.95}, {"dissociative attachment": "e⁻ + Hf(NiPr2)(OMe)3 → Hf(OMe)3 + NiPr2⁻", "eV": {"ωB97M-V": 3.29, "PBE0-D3(BJ)": 3.18, "r²SCAN-D4": 3.04, "B2GP-PLYP-D3(BJ)": 3.35}, "agreement": "They agree on its sign, and span 0.31 eV (9% of ωB97M-V's).", "of_which_eV": {"zero-point": -0.18, "spin–orbit": 0.07}, "dissociation_energy_of_Hf(NiPr2)(OMe)3⁻_into_these_in_ωB97M-V_eV": 2.55}, {"ion pair": "e⁻ + Hf(NiPr2)(OMe)3 → Hf(OMe)3⁻ + NiPr2⁺ (rearranged) + e⁻", "eV": {"ωB97M-V": 8.28, "PBE0-D3(BJ)": 8.17, "r²SCAN-D4": 8.22, "B2GP-PLYP-D3(BJ)": 8.3}, "agreement": "They agree on its sign, and span 0.13 eV (2% of ωB97M-V's).", "of_which_eV": {"zero-point": -0.06, "spin–orbit": 0.07}}]}, {"parts": [{"species": "Hf(NiPr2)(OMe)2", "name": "(diisopropylamido)dimethoxohafnium", "spins": {"Hf(NiPr2)(OMe)2": "doublet", "Hf(NiPr2)(OMe)2⁺": "singlet", "Hf(NiPr2)(OMe)2⁻": "singlet"}, "in_ωB97M-V_eV": {"adiabatic ionisation energy, to Hf(NiPr2)(OMe)2⁺ (rearranged)": 5.26, "adiabatic electron affinity": 0.25}, "notes": ["Hf(NiPr2)(OMe)2⁺ has 1 new Hf–C contact at a bonding distance (2.51 Å).", "In the search's def2-SVP, the lowest form with the neutral's bonds is a triplet 1.9 eV higher, which may not be a minimum."]}, {"species": "OCH3", "name": "methoxy radical", "spins": {"OCH3": "doublet", "OCH3⁺": "singlet", "OCH3⁻": "singlet"}, "in_ωB97M-V_eV": {"adiabatic ionisation energy, to OCH3⁺ (rearranged)": 7.17, "adiabatic electron affinity": 1.46}, "notes": ["OCH3⁺ has 1 stretched or broken C–H bond (1.89 Å) and 1 new O–H contact at a bonding distance (0.98 Å).", "In the search's def2-SVP, the lowest form with the neutral's bonds is a triplet 3.5 eV higher, which may not be a minimum."]}], "thresholds": [{"bond dissociation energy at 0 K": "Hf(NiPr2)(OMe)3 → Hf(NiPr2)(OMe)2 + OCH3", "eV": {"ωB97M-V": 5.15, "PBE0-D3(BJ)": 4.93, "r²SCAN-D4": 4.9, "B2GP-PLYP-D3(BJ)": 5.23}, "agreement": "They agree on its sign, and span 0.33 eV (6% of ωB97M-V's).", "of_which_eV": {"zero-point": -0.14, "spin–orbit": 0.05}}, {"dissociative ionisation": "e⁻ + Hf(NiPr2)(OMe)3 → Hf(NiPr2)(OMe)2⁺ (rearranged) + OCH3 + 2 e⁻", "eV": {"ωB97M-V": 10.41, "PBE0-D3(BJ)": 10.19, "r²SCAN-D4": 10.19, "B2GP-PLYP-D3(BJ)": 10.43}, "agreement": "They agree on its sign, and span 0.24 eV (2% of ωB97M-V's).", "of_which_eV": {"zero-point": -0.1, "spin–orbit": 0.0}, "dissociation_energy_of_Hf(NiPr2)(OMe)3⁺_into_these_in_ωB97M-V_eV": 3.53}, {"dissociative ionisation": "e⁻ + Hf(NiPr2)(OMe)3 → Hf(NiPr2)(OMe)2 + OCH3⁺ (rearranged) + 2 e⁻", "eV": {"ωB97M-V": 12.33, "PBE0-D3(BJ)": 12.29, "r²SCAN-D4": 12.34, "B2GP-PLYP-D3(BJ)": 12.4}, "agreement": "They agree on its sign, and span 0.11 eV (1% of ωB97M-V's).", "of_which_eV": {"zero-point": -0.03, "spin–orbit": 0.05}, "dissociation_energy_of_Hf(NiPr2)(OMe)3⁺_into_these_in_ωB97M-V_eV": 5.44}, {"dissociative attachment": "e⁻ + Hf(NiPr2)(OMe)3 → Hf(NiPr2)(OMe)2⁻ + OCH3", "eV": {"ωB97M-V": 4.9, "PBE0-D3(BJ)": 4.75, "r²SCAN-D4": 4.76, "B2GP-PLYP-D3(BJ)": 4.95}, "agreement": "They agree on its sign, and span 0.20 eV (4% of ωB97M-V's).", "of_which_eV": {"zero-point": -0.19, "spin–orbit": 0.07}, "dissociation_energy_of_Hf(NiPr2)(OMe)3⁻_into_these_in_ωB97M-V_eV": 4.17}, {"dissociative attachment": "e⁻ + Hf(NiPr2)(OMe)3 → Hf(NiPr2)(OMe)2 + OCH3⁻", "eV": {"ωB97M-V": 3.69, "PBE0-D3(BJ)": 3.55, "r²SCAN-D4": 3.51, "B2GP-PLYP-D3(BJ)": 3.73}, "agreement": "They agree on its sign, and span 0.22 eV (6% of ωB97M-V's).", "of_which_eV": {"zero-point": -0.17, "spin–orbit": 0.05}, "dissociation_energy_of_Hf(NiPr2)(OMe)3⁻_into_these_in_ωB97M-V_eV": 2.96}, {"ion pair": "e⁻ + Hf(NiPr2)(OMe)3 → Hf(NiPr2)(OMe)2⁺ (rearranged) + OCH3⁻ + e⁻", "eV": {"ωB97M-V": 8.95, "PBE0-D3(BJ)": 8.81, "r²SCAN-D4": 8.81, "B2GP-PLYP-D3(BJ)": 8.93}, "agreement": "They agree on its sign, and span 0.14 eV (2% of ωB97M-V's).", "of_which_eV": {"zero-point": -0.13, "spin–orbit": 0.01}}]}], "notes": ["In ωB97M-V the lowest dissociative ionisation here is e⁻ + Hf(NiPr2)(OMe)3 → Hf(OMe)3 + NiPr2⁺ (rearranged) + 2 e⁻, at 8.62 eV. It's the lowest in the other methods too.", "Of the thresholds given, the lowest whose ion keeps its own bonds is e⁻ + Hf(NiPr2)(OMe)3 → Hf(OMe)3⁺ + NiPr2 + 2 e⁻, at 9.96 eV.", "In ωB97M-V the lowest dissociative attachment here is e⁻ + Hf(NiPr2)(OMe)3 → Hf(OMe)3 + NiPr2⁻, at 3.29 eV. It's the lowest in the other methods too."]}, "structures": [{"species": "Hf(NiPr2)(OMe)3", "spin": "singlet", "in_ωB97X-D3(BJ)": {"parts": [{"part": "Hf", "count": 1, "Hirshfeld_charge_e": 0.79}, {"part": "NiPr2", "count": 1, "distances_Å": {"Hf–N": 2.06}, "Hirshfeld_charge_e": -0.13}, {"part": "OMe", "count": 1, "distances_Å": {"Hf–O": 1.928}, "Hirshfeld_charge_e": -0.2}, {"part": "OMe", "count": 2, "distances_Å": {"Hf–O": 1.939}, "Hirshfeld_charge_e": -0.23}], "angles_degrees": {"N–Hf–O": [106, 110, 112], "O–Hf–O": [109, 110]}, "zero_point_energy_eV": 8.713, "atoms_Å": "Hf 0.000 0.000 0.000; C -2.253 -1.998 0.638; C -2.883 -0.617 0.834; C -3.238 -0.394 2.309; N -1.992 0.420 0.315; C -2.631 1.728 0.117; C -2.503 2.181 -1.341; C -2.083 2.790 1.077; H -1.310 -2.093 1.206; H -2.046 -2.192 -0.426; H -2.920 -2.791 1.007; H -3.824 -0.601 0.248; H -3.937 -1.164 2.674; H -3.710 0.589 2.461; H -2.323 -0.429 2.924; H -3.710 1.610 0.330; H -3.023 3.138 -1.514; H -2.930 1.424 -2.017; H -1.442 2.319 -1.608; H -2.193 2.464 2.122; H -1.012 2.960 0.885; H -2.609 3.751 0.954; C 1.587 2.797 -0.794; O 0.825 1.687 -0.435; H 0.950 3.698 -0.857; H 2.066 2.647 -1.778; H 2.379 2.990 -0.049; C 1.164 -1.306 2.825; O 0.778 -0.727 1.620; H 2.017 -1.992 2.679; H 0.334 -1.886 3.271; H 1.467 -0.534 3.555; C 0.204 -2.197 -2.480; O 0.249 -1.238 -1.473; H -0.732 -2.785 -2.430; H 0.254 -1.726 -3.478; H 1.051 -2.901 -2.392"}}, {"species": "Hf(NiPr2)(OMe)3⁺", "spin": "doublet", "⟨S²⟩_in_ωB97M-V": 0.75, "starts_relaxed": {"by the learned potential": 40, "by DFT": 3}, "in_ωB97X-D3(BJ)": {"parts": [{"part": "Hf", "count": 1, "Hirshfeld_charge_e": 0.87, "Hirshfeld_spin": 0.02}, {"part": "NiPr2", "count": 1, "distances_Å": {"Hf–N": 2.258}, "Hirshfeld_charge_e": 0.53, "Hirshfeld_spin": 0.96}, {"part": "OMe", "count": 3, "distances_Å": {"Hf–O": 1.9}, "Hirshfeld_charge_e": -0.13, "Hirshfeld_spin": 0.0}], "angles_degrees": {"N–Hf–O": [104, 106], "O–Hf–O": [112, 113, 115]}, "zero_point_energy_eV": 8.741, "atoms_Å": "Hf 0.000 0.000 0.000; C -3.887 -0.916 -0.607; C -3.099 -0.625 0.686; C -2.358 -1.857 1.198; N -2.173 0.459 0.409; C -2.711 1.812 0.398; C -2.514 2.432 -0.991; C -1.991 2.610 1.496; H -3.203 -1.227 -1.412; H -4.460 -0.040 -0.942; H -4.594 -1.735 -0.413; H -3.809 -0.265 1.452; H -3.077 -2.653 1.435; H -1.785 -1.634 2.110; H -1.676 -2.263 0.430; H -3.787 1.763 0.630; H -2.945 3.444 -0.995; H -3.018 1.841 -1.769; H -1.446 2.515 -1.242; H -2.125 2.144 2.483; H -0.914 2.694 1.280; H -2.407 3.627 1.535; C 1.601 2.725 -0.947; O 0.803 1.633 -0.546; H 2.069 2.516 -1.922; H 2.389 2.915 -0.202; H 0.975 3.627 -1.041; C 1.437 -1.165 2.733; O 0.730 -0.634 1.635; H 2.214 -1.863 2.384; H 0.744 -1.708 3.396; H 1.915 -0.353 3.304; C 0.132 -2.232 -2.429; O -0.059 -1.288 -1.398; H -0.788 -2.821 -2.569; H 0.376 -1.720 -3.373; H 0.954 -2.918 -2.169"}}, {"species": "Hf(NiPr2)(OMe)3⁻", "spin": "doublet", "⟨S²⟩_in_ωB97M-V": 0.75, "starts_relaxed": {"by the learned potential": 40, "by DFT": 3}, "in_ωB97X-D3(BJ)": {"parts": [{"part": "Hf", "count": 1, "Hirshfeld_charge_e": 0.49, "Hirshfeld_spin": 0.69}, {"part": "NiPr2", "count": 1, "distances_Å": {"Hf–N": 2.113}, "Hirshfeld_charge_e": -0.4, "Hirshfeld_spin": 0.07}, {"part": "OMe", "count": 1, "distances_Å": {"Hf–O": 1.985}, "Hirshfeld_charge_e": -0.37, "Hirshfeld_spin": 0.11}, {"part": "OMe", "count": 1, "distances_Å": {"Hf–O": 2.0}, "Hirshfeld_charge_e": -0.39, "Hirshfeld_spin": 0.11}, {"part": "OMe", "count": 1, "distances_Å": {"Hf–O": 2.0}, "Hirshfeld_charge_e": -0.34, "Hirshfeld_spin": 0.02}], "angles_degrees": {"N–Hf–O": [96, 97, 117], "O–Hf–O": [93, 97, 159]}, "zero_point_energy_eV": 8.653, "atoms_Å": "Hf 0.000 0.000 0.000; C -2.758 -1.781 -0.187; C -3.072 -0.453 0.508; C -3.353 -0.681 2.002; N -2.020 0.540 0.309; C -2.545 1.905 0.304; C -2.771 2.416 -1.127; C -1.668 2.871 1.107; H -1.873 -2.258 0.262; H -2.558 -1.621 -1.258; H -3.605 -2.482 -0.085; H -4.007 -0.071 0.043; H -4.197 -1.377 2.163; H -3.593 0.272 2.501; H -2.451 -1.096 2.477; H -3.534 1.894 0.808; H -3.227 3.423 -1.138; H -3.437 1.728 -1.675; H -1.807 2.451 -1.657; H -1.565 2.519 2.146; H -0.659 2.938 0.673; H -2.104 3.886 1.119; C 1.254 2.708 -1.407; O 0.494 1.618 -1.039; H 0.631 3.624 -1.498; H 1.744 2.548 -2.389; H 2.052 2.920 -0.666; C 0.539 -1.904 2.633; O 0.092 -1.394 1.431; H 1.353 -1.288 3.064; H 0.929 -2.938 2.517; H -0.278 -1.947 3.386; C 0.430 -2.716 -1.499; O 0.364 -1.328 -1.450; H -0.476 -3.148 -1.974; H 1.302 -3.050 -2.097; H 0.521 -3.164 -0.489"}}], "run_times": ["ωB97X-D3(BJ) relaxations of a neutral species, with its vibrations, and its single points in four functionals and with spin–orbit coupling, and its ions at that structure, its Hartree–Fock orbitals and its dipole in small fields, in PySCF (37 atoms): 2,641 s on 32 vCPUs (AMD EPYC).", "search over the ions' shapes, conformers and spins, with the learned potential OrbMol-v2, 5 runs (5 to 37 atoms): 34 to 447 s each on 4 vCPUs (AMD EPYC).", "ωB97X-D3(BJ) relaxations of a cation, with its vibrations, and its single points in four functionals and with spin–orbit coupling, in PySCF (37 atoms): 2,772 s on 32 vCPUs (AMD EPYC).", "ωB97X-D3(BJ) relaxations of an anion, with its vibrations, and its single points in four functionals and with spin–orbit coupling, in PySCF (37 atoms): 3,690 s on 32 vCPUs (AMD EPYC).", "ωB97X-D3(BJ) relaxations of a neutral species, with its vibrations, and its single points in four functionals and with spin–orbit coupling, and its ions at that structure, its Hartree–Fock orbitals and its dipole in small fields, in PySCF, 2 runs (16 to 21 atoms): 1,121 to 1,342 s each on 8 vCPUs (AMD EPYC).", "ωB97X-D3(BJ) relaxations of a cation, with its vibrations, and its single points in four functionals and with spin–orbit coupling, in PySCF, 2 runs (16 to 21 atoms): 555 to 975 s each on 8 vCPUs (AMD EPYC, Intel Xeon).", "ωB97X-D3(BJ) relaxations of an anion, with its vibrations, and its single points in four functionals and with spin–orbit coupling, in PySCF, 2 runs (16 to 21 atoms): 511 to 1,238 s each on 8 vCPUs (AMD EPYC).", "search over shapes, conformers and spins, with the learned potential OrbMol-v2 (32 atoms): 156 s on 4 vCPUs (AMD EPYC).", "ωB97X-D3(BJ) relaxations of a neutral species, with its vibrations, and its single points in four functionals and with spin–orbit coupling, and its ions at that structure, its Hartree–Fock orbitals and its dipole in small fields, in PySCF (32 atoms): 4,140 s on 16 vCPUs (AMD EPYC).", "ωB97X-D3(BJ) relaxations of a cation, with its vibrations, and its single points in four functionals and with spin–orbit coupling, in PySCF (32 atoms): 1,932 s on 16 vCPUs (AMD EPYC).", "ωB97X-D3(BJ) relaxations of an anion, with its vibrations, and its single points in four functionals and with spin–orbit coupling, in PySCF (32 atoms): 3,940 s on 16 vCPUs (AMD EPYC).", "ωB97X-D3(BJ) relaxations of a neutral species, with its vibrations, and its single points in four functionals and with spin–orbit coupling, and its ions at that structure, its Hartree–Fock orbitals and its dipole in small fields, in PySCF (5 atoms): 64 s on 4 vCPUs (AMD EPYC).", "ωB97X-D3(BJ) relaxations of a cation, with its vibrations, and its single points in four functionals and with spin–orbit coupling, in PySCF (5 atoms): 71 s on 4 vCPUs (AMD EPYC).", "ωB97X-D3(BJ) relaxations of an anion, with its vibrations, and its single points in four functionals and with spin–orbit coupling, in PySCF (5 atoms): 70 s on 4 vCPUs (AMD EPYC)."]}